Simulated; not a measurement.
{"formula": "Pd5GaAl2", "space_group": "Pbam", "property": "orbital make-up of the electronic states", "method": {"name": "r²SCAN, with Löwdin's projections of the states", "program": "our DFT code", "known_error": "In our tests on 61 crystals, our DFT code and VASP agreed within 0.05 eV on a centre and 1 point on a share nine times in ten, but another choice of orbitals often changes a share by 10 to 60% of itself, and typically moves a centre by 0.1 eV, or by 0.3 for an early metal's d and 0.7 for a metal's p."}, "notes": ["Our DFT code projects the states on free atoms' orbitals, made orthogonal by Löwdin's method, and our own script averages over energy, so counts and shares are approximate.", "A shell's centre is the mean energy of the middle 80% of its filled states, over all its element's atoms, and its marks are the means around their 10% and 90% points. Its count includes its share of the bonds, so a formally empty shell has one too.", "Energies are from the Fermi level, and states are counted down to −12 eV, or −17 for Ga 4s, Ga 4p and Al 3p. A shell may have gaps between its marks, so its centre is a mean and needn't be a level. Weight in a distant band can pull a mark far out, and the centre too.", "Densities of states are of both spins, and are converged to about 5%, except beside narrow peaks and in dips. Those at the Fermi level are averaged over about 0.1 eV, so beside a steep edge they take in its tail.", "The rest of the states lies in shells that aren't named, such as most elements' outer s, or in no orbital, as between the atoms. Most metals' empty p shells aren't projected on, so their neighbours' counts and shares take in part of that weight."], "values": {"filled_shells": {"Pd 4d": {"electrons_per_atom": 9.3, "centre_eV": -3.68, "lower_mark_eV": -5.7, "upper_mark_eV": -1.9}, "Ga 4s": {"electrons_per_atom": 1.1, "centre_eV": -7.71, "lower_mark_eV": -9.6, "upper_mark_eV": -2.6}, "Ga 4p": {"electrons_per_atom": 2.2, "centre_eV": -4.17, "lower_mark_eV": -7.4, "upper_mark_eV": -1.0}, "Al 3p": {"electrons_per_atom": 2.0, "centre_eV": -4.32, "lower_mark_eV": -7.5, "upper_mark_eV": -0.9}}, "states_at_the_fermi_level_per_eV_per_atom": 0.38, "mean_states_per_eV_per_atom_in_ranges_from_the_fermi_level": {"−1.5 to 0 eV": 0.31, "−0.3 to 0 eV": 0.27, "0 to 0.3 eV": 0.41, "0 to 1.5 eV": 0.32}, "shares_at_the_fermi_level_percent": {"Pd 4d": 49, "Al 3p": 31, "Ga 4p": 7, "Ga 4s": 2, "the rest": 11}, "states_at_the_fermi_level_per_eV_per_atom_of_its_element": {"Pd 4d": 0.29, "Ga 4s": 0.073, "Ga 4p": 0.22, "Al 3p": 0.46}}, "structure": {"cell": {"a": 5.411, "b": 10.541, "c": 4.031}, "sites": [["Pd", "2a", 0, 0, 0], ["Pd", "4g", 0.0943, 0.2667, 0], ["Pd", "4h", 0.1892, 0.6062, 0.5], ["Ga", "2c", 0, 0.5, 0], ["Al", "4h", 0.1594, 0.8559, 0.5]], "relaxed_in": "r²SCAN", "starting_structure": "a calculated one from the Alexandria database"}, "ground_state": {"method": "r²SCAN", "program": "our DFT code", "energy_above_hull_meV_per_atom": 6, "magnetic_order": "none"}, "notes_on_the_results": {"notes": ["Within 1.5 eV of the Fermi level the density of states, per eV and atom and averaged over about 0.1 eV, is highest (0.68) at the lower end of that range. Within 1.5 eV of the Fermi level it is lowest (0.19) at −0.35 eV."]}, "run_times": {"this_property": ["Our DFT code, r²SCAN single point with density of states (16 atoms, 252 k-points, 1,344-point k-mesh for the density of states): 43 s on 16 vCPUs (AMD EPYC)."]}}